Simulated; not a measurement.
{"formula": "Hf3MnRu2", "space_group": "P4/mmm", "property": "relaxed structure and formation energy", "method": {"name": "r²SCAN", "program": "dft", "known_error": "On magnetic metals in our tests, it missed measured formation enthalpies by 0.08 eV per atom and volumes by 2% on average. Its competing phases and elements may have used any of our builds. Put on one zero, their energies agreed within 0.13 meV per atom in nine of ten, but about one magnetic run in fifty ended in another state."}, "notes": ["A learned potential took the relaxation's first steps, and DFT finished it. No distortion of lower symmetry was looked for, except any that an order of spins or orbitals brings, so the crystal may be unstable against one.", "The values with spin–orbit coupling rest on a further run, with no atom moved and the spins started along c. All the others leave it out.", "The hull is built from a list of measured and predicted phases of these elements, in the same method. Most of those were relaxed by a learned potential and then loosely by DFT, which in a few left the potential's cell as it was.", "In our tests the cohesive energies of 22 transition metals missed by 0.4 eV per atom on average, and a compound carries its elements' errors in proportion.", "The states at the Fermi level are averaged over about 0.1 eV.", "A label such as Hf1 counts that element's sites, in the structure's order.", "The formation energy is relative to hcp Hf, antiferromagnetic δ-Mn (lower in r²SCAN than its usual form) and hcp Ru.", "Our list of phases has no other structure of this formula, so none was compared.", "r²SCAN can give a metal moments that are too large, or that the real one lacks, and can choose the wrong order."], "structure": {"cell": {"a": 3.222, "c": 9.752}, "sites": [["Hf", "1a", 0, 0, 0], ["Hf", "2g", 0, 0, 0.331], ["Mn", "1d", 0.5, 0.5, 0.5], ["Ru", "2h", 0.5, 0.5, 0.1651]], "relaxed_in": "r²SCAN", "before_relaxation": {"source": "a calculated one from the Alexandria database", "space_group": "P4/mmm", "cell": {"a": 3.213, "c": 9.665}, "sites": [["Hf", "1a", 0, 0, 0], ["Hf", "2g", 0, 0, 0.3394], ["Mn", "1d", 0.5, 0.5, 0.5], ["Ru", "2h", 0.5, 0.5, 0.1669]]}}, "values": {"formation_energy_eV_per_atom": -0.575, "energy_above_hull_meV_per_atom": 49, "cohesive_energy_eV_per_atom": 6.39, "band_gap_eV": 0.0, "states_at_fermi_level_per_eV_per_atom": 0.36, "unenhanced_sommerfeld_coefficient_mJ_per_K2_per_mol_of_atoms": 0.84, "density_g_per_cm3": 13.0, "volume_Å3_per_atom": 16.88, "magnetic_order": "antiferromagnetic", "kind_of_order_is_decided_in_this_method": true, "net_moment_μB_per_formula_unit": 0.0, "formation_energy_with_spin_orbit_eV_per_atom": -0.585, "band_gap_with_spin_orbit_eV": 0.0, "states_at_fermi_level_with_spin_orbit_per_eV_per_atom": 0.36, "dimensions_of_bonding": 3, "is_polar": false, "nearest_neighbours_Å": {"Hf–Ru": 2.79, "Hf–Mn": 2.81}, "neighbours": {"Hf1": "8 Ru at 2.79 Å and 6 Hf (4 at 3.22 and 2 at 3.23 Å)", "Hf2": "4 Ru at 2.79 Å, 4 Mn at 2.81 Å and 6 Hf (4 at 3.22, 1 at 3.23 and 1 at 3.30 Å)", "Mn": "8 Hf at 2.81 Å, 4 Mn at 3.22 Å and 2 Ru at 3.27 Å", "Ru": "8 Hf at 2.79 Å, 5 Ru at 3.22 Å and 1 Mn at 3.27 Å"}, "lowest_mixture_of_other_formulas": [{"formula": "HfRu", "space_group": "Pm-3m", "share_of_atoms": 0.667, "formation_energy_eV_per_atom": -0.864, "structure_is_from": "the Materials Project"}, {"formula": "HfMn2", "space_group": "P6_3/mmc", "share_of_atoms": 0.25, "formation_energy_eV_per_atom": -0.192, "structure_is_from": "the Materials Project"}, {"formula": "Hf", "share_of_atoms": 0.083}], "energy_above_that_mixture_meV_per_atom": 49}, "run_times": {"relaxation_and_ground_state": ["The learned potential PET-OMat, first guess at the structure, which DFT may not use (6 atoms): 8 s on 4 vCPUs (AMD EPYC).", "r²SCAN single point, 18 runs: from 7 s (6 atoms, 432 k-points, light settings) to 58 s (12 atoms, 242 k-points, spin-polarised, light settings) on 4 vCPUs (AMD EPYC), summing to 6.7 min.", "r²SCAN single point, 5 runs (spin-polarised): from 15 s (12 atoms, 200 k-points, light settings) to 93 s (24 atoms, 128 k-points, light settings) on 16 vCPUs (AMD EPYC), summing to 3.4 min.", "r²SCAN relaxation, 8 runs (spin-polarised): from 11 s (6 atoms, 384 k-points, 5 steps) to 68 s (12 atoms, 484 k-points, 5 steps) on 16 vCPUs (AMD EPYC), summing to 3.1 min.", "r²SCAN relaxation (6 atoms, 384 k-points, 5 steps): 17 s on 4 vCPUs (AMD EPYC).", "r²SCAN single point, 5 runs (spin-polarised, light settings): from 44 s (6 atoms, 400 k-points) to 93 s (12 atoms, 216 k-points) on 4 vCPUs (AMD EPYC), summing to 5.2 min.", "r²SCAN single point, 3 runs (spin-polarised, light settings): from 1.9 min (24 atoms, 108 k-points) to 5.2 min (12 atoms, 216 k-points) on 16 vCPUs (AMD EPYC), summing to 12 min.", "r²SCAN single point with band energies (12 atoms, 484 k-points, bands at 126 k-points, spin-polarised): 35 s on 16 vCPUs (AMD EPYC).", "r²SCAN single point with density of states (12 atoms, 98 k-points, 784-point k-mesh for the density of states, spin-polarised): 21 s on 16 vCPUs (AMD EPYC).", "r²SCAN+SOC single point with density of states (12 atoms, 98 k-points, 784-point k-mesh for the density of states): 67 s on 16 vCPUs (AMD EPYC).", "Together these used 6.4 vCPU-hours."]}}